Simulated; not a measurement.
{"formula": "ZrTe", "space_group": "Pnma", "property": "lattice thermal conductivity", "of": {"temperature_K": 600}, "method": {"name": "the phonons' Boltzmann equation with three-phonon, four-phonon and isotope scattering but none by electrons, and wave-like tunnelling between branches, on forces from r²SCAN", "program": "The DFT code, phono3py 4.13 and FourPhonon 1.3, with our own scripts for the force constants", "known_error": "In our test on six metals, against the lattice's part in published calculations that have the electrons' scattering, three came within 15% and three were about 2 to 4 times too high, and four carbides and nitrides that we checked for their high values were 4 to 9 times too high."}, "notes": ["The conductivity is a mean over directions, for the perfect lattice as it is at 0 K, whether or not that survives to this temperature.", "The force constants were fitted to the forces in 140 randomly displaced supercells, without the long-range forces of Born charges, which need a gap.", "In r²SCAN the crystal has no gap, or one of under 0.1 eV. Heat that electrons carry, which is most of a good metal's, is left out, and so is their scattering of phonons. In our test, InAs, InSb and black phosphorus, whose calculated gaps are under 0.1 eV, came within 13% of their measured conductivities. Cu, TiC and θ-TaN came within 15% of the lattice's part in published calculations that have that scattering, but W was 4 times as high. Al was about 2 to 3.5 times as high as published even without it. TiN, HfN, TaC and NbC, which were checked for their high values, were 4 to 9 times as high as published lattice parts.", "The strongest bonds set the cubic forces' share, which says little of a loosely held atom.", "The carriers' medians are weighted by the heat that each mode carries, and that of the free path needn't be the product of the other two. These medians follow whichever modes still carry the heat, so more scattering can raise them.", "Branches are counted from the lowest at each wavevector.", "The phonons' mesh has 1,377 wavevectors, and a listed mode's share of the heat is that of all its equivalent wavevectors together. The modes nearest Γ also stand for the longer waves that the mesh misses, so their shares, and those of the lowest frequencies, depend on the mesh.", "Tunnelling between branches is in the conductivity, and is left out of the shares of the heat and of the medians.", "The grains' walls are taken to scatter every phonon. The values by axis within one grain have the bulk crystal's tunnelling.", "The heat capacity and the diffusivity too are the vibrations' alone.", "The supercells' electrons are smeared by 0.2 eV, which weakens any anomaly that comes from the Fermi surface.", "Wavevectors q are in the reciprocal axes of the conventional cell.", "The values leave out spin–orbit coupling.", "The remaining notes are on the crystal's structure and ground state.", "A real form can lie above another if it is made at high pressure or temperature. DFT can also misrank two forms, as r²SCAN puts rutile above anatase, and hcp Co above bcc."], "values": {"conductivity_W_per_m_K": 3.5, "conductivity_by_axis_W_per_m_K": {"a": 4.1, "b": 3.5, "c": 2.9}, "isotopically_pure_conductivity_W_per_m_K": 3.5, "conductivity_in_100_nm_grains_W_per_m_K": 2.7, "conductivity_by_axis_within_one_100_nm_grain_W_per_m_K": {"a": 3.4, "b": 2.6, "c": 2.2}, "frequency_below_which_heat_is_carried_in_100_nm_grains_cm-1": {"50%": 71, "90%": 131}, "percent_of_heat_by_the_lowest_three_branches_in_100_nm_grains": 61, "lattice_thermal_diffusivity_mm2_per_s": 2.1, "isochoric_heat_capacity_MJ_per_m3_K": 1.65, "heat_carriers": {"median_free_path_nm": 14, "median_speed_km_per_s": 2.3, "median_lifetime_ps": 5.4, "percent_of_heat_capacity_that_carries_half_the_heat": 3.3}, "frequency_below_which_heat_is_carried_cm-1": {"50%": 62, "90%": 124}, "percent_of_heat_by_frequency_cm-1": {"0 to 20": 9, "20 to 40": 19, "40 to 60": 20, "60 to 80": 19, "80 to 100": 11, "100 to 120": 11, "120 to 140": 7, "over 140": 5}, "percent_of_heat_by_branch": {"1": 28, "2": 17, "3": 23, "4": 4, "5": 4, "6": 2, "7 to 24": 22}, "modes_that_carry_the_most_heat": [{"branch": 3, "at": "q = (0, 1/17, 0)", "equivalent_wavevectors": 2, "frequency_cm-1": 21, "speed_km_per_s": 4.0, "lifetime_ps": 100, "percent_of_heat": 2.9}, {"branch": 3, "at": "q = (1/9, 0, 0)", "equivalent_wavevectors": 2, "frequency_cm-1": 21, "speed_km_per_s": 4.2, "lifetime_ps": 73, "percent_of_heat": 2.0}, {"branch": 3, "at": "q = (0, 0, 1/9)", "equivalent_wavevectors": 2, "frequency_cm-1": 24, "speed_km_per_s": 4.5, "lifetime_ps": 38, "percent_of_heat": 1.3}, {"branch": 1, "at": "q = (0, 1/17, 0)", "equivalent_wavevectors": 2, "frequency_cm-1": 13, "speed_km_per_s": 2.6, "lifetime_ps": 110, "percent_of_heat": 1.2}, {"branch": 1, "at": "q = (1/9, 1/17, 1/9)", "equivalent_wavevectors": 8, "frequency_cm-1": 19, "speed_km_per_s": 2.5, "lifetime_ps": 38, "percent_of_heat": 1.2}, {"branch": 1, "at": "q = (1/9, 1/17, 0)", "equivalent_wavevectors": 4, "frequency_cm-1": 14, "speed_km_per_s": 1.9, "lifetime_ps": 120, "percent_of_heat": 1.2}, {"branch": 3, "at": "q = (0, 1/17, 1/9)", "equivalent_wavevectors": 4, "frequency_cm-1": 32, "speed_km_per_s": 4.3, "lifetime_ps": 21, "percent_of_heat": 1.1}, {"branch": 1, "at": "q = (0, 1/17, 1/9)", "equivalent_wavevectors": 4, "frequency_cm-1": 18, "speed_km_per_s": 2.4, "lifetime_ps": 63, "percent_of_heat": 1.1}], "heat_capacity_weighted_anharmonic_linewidth_percent_of_frequency": 1.6, "cubic_forces_at_classical_thermal_displacements_percent_of_harmonic": 23, "four_phonon_percent_of_heat_carrying_phonons_scattering": 8, "tunnelling_percent_of_conductivity": 4}, "structure": {"cell": {"a": 7.438, "b": 3.812, "c": 6.993}, "sites": [["Zr", "4c", 0.0076, 0.25, 0.1876], ["Te", "4c", 0.2087, 0.25, 0.5752]], "relaxed_in": "r²SCAN", "starting_structure": "a measured one from the Crystallography Open Database"}, "ground_state": {"method": "r²SCAN", "program": "dft", "energy_above_hull_meV_per_atom": 25, "magnetic_order": "none"}, "notes_on_the_results": {"notes": ["The conductivity would be 10% higher without four-phonon scattering, and 2% lower in the relaxation-time approximation.", "Our own correction for the longest sound waves, which phono3py's mesh samples poorly, gives 7% of the conductivity.", "Tunnelling isn't calculated again for the mean values without four-phonon scattering, with one isotope of each element and in grains, but is held at 0.13 W/(m K).", "By the fitted force constants, the lowest optical mode at Γ is 79 cm⁻¹, moving the atoms mostly along b, with 60% of its kinetic energy on Te and 40% on Zr; and the lowest mode of the waves that double the cell, at q = (0, 0, 1/2), is 55 cm⁻¹, moving the atoms mostly along b, with 58% of its kinetic energy on Te and 42% on Zr.", "A separate calculation of its harmonic spectrum, by frozen waves, found no imaginary mode at its own wavevectors.", "The remaining notes are on the crystal's structure and ground state.", "The crystal lies 25 meV per atom above another structure of this formula, a measured one (COD 1541211) in space group P-6m2."]}, "run_times": {"this_property": ["Drawing of randomly displaced supercells: 1 s on 4 vCPUs (AMD EPYC).", "r²SCAN single point, 144 runs: from 11 s (24 atoms, 3×3×3 k-mesh) to 70 s (40 atoms, 4×4×4 k-mesh) on 16 vCPUs, summing to 60 min.", "phono3py and FourPhonon, phonon Boltzmann transport with three-phonon scattering and randomly sampled four-phonon processes, after a fit of force constants to given forces (8 atoms, 1,377 three-phonon q-points): 4.4 min on 16 vCPUs (AMD EPYC).", "Together these used 17 vCPU-hours."]}}